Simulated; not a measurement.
{"formula": "La2IrO6", "space_group": "P2_1/c", "property": "altermagnetism and spin splitting", "method": {"name": "r²SCAN", "program": "dft", "known_error": "Its classing of a given order agreed with a second analysis for all 137 antiferromagnets in our tests, and r²SCAN overstated the largest splitting by 40% in the one metal that we set against photoemission (Yang et al., arXiv:2405.12575)."}, "notes": ["The remaining notes are on the crystal's structure and ground state.", "With spin–orbit coupling a gap in r²SCAN is usually too narrow, so it needn't be nearer the real one than the gap without.", "The magnetic orders were compared without spin–orbit coupling, which is strong on Ir, and can change which is lowest.", "r²SCAN can choose the wrong magnetic order, or give one to a crystal that really has none."], "caution": "The crystal's structure or ground state is in some doubt; see the notes after the results.", "structure": {"cell": {"a": 5.476, "b": 6.295, "c": 9.063, "beta": 122.34}, "sites": [["La", "4e", 0.2809, 0.0915, 0.7464], ["Ir", "2a", 0, 0, 0], ["O", "4e", 0.1157, 0.0481, 0.238], ["O", "4e", 0.2012, 0.7304, 0.0645], ["O", "4e", 0.3441, 0.1486, 0.0468]], "relaxed_in": "r²SCAN", "starting_structure": "a calculated one from the Alexandria database"}, "values": {"is_altermagnet": true, "largest_spin_moment_within_a_sphere_μB": 1.11, "wave_type": "d", "mean_splitting_in_the_top_1_eV_of_filled_states_eV": 0.018, "mean_splitting_in_the_bottom_1_eV_of_empty_states_eV": 0.011, "largest_splitting_in_those_filled_states_eV": 0.112, "is_clearly_below_other_sorts_of_order": true, "best_other_order_less_best_altermagnet_meV_per_magnetic_atom": 5.9}, "ground_state": {"method": "r²SCAN", "program": "dft", "energy_above_hull_meV_per_atom": 0, "magnetic_order": "antiferromagnetic"}, "notes_on_the_results": {"notes": ["In the calculated order, spins are parallel out to 5.48 Å, and opposed in all of the Ir–Ir pairs at 5.52 Å and in all at 5.82 Å. The real crystal's pattern can be another.", "It is an altermagnet, of d-wave type. No translation or inversion takes one spin's atoms to the other's, but a twofold screw rotation does. So the two spins' bands are split, with a sign that changes across two surfaces through Γ. Of the orders that were searched, the best that isn't an altermagnet lies 6.2 meV per Ir higher. That compares the best order of each sort on the structure and k-points of the search's rougher runs, and so leaves out what each gains by relaxing. An order that alternates from cell to cell is no altermagnet. For each of the 7 distinct ways to double the cell, the one that is most like this order was also run, with no atom moved from this order's own relaxed structure. The lowest of those, which alternates across the (110) planes, lies 5.9 meV per Ir higher. The energy that is given for the best other order counts the lowest of the doubled cells too.", "The splittings leave out spin–orbit coupling, and are between each band and the same band of the other spin at its k-point. A mean splitting is over a mesh of 251 k-points that is skewed to keep off the planes where symmetry allows no splitting. The largest splitting found in the top 1 eV of the filled states is 0.11 eV, between −1.08 and −0.97 eV from the valence top, at a point near k = (0.44, 0.33, −0.23). Bands are paired in order of energy, which understates a splitting where they cross. Here k is in the reciprocal axes of the conventional cell. Spin–orbit coupling can quench or turn the moments of Ir, so the real order is unsure.", "The remaining notes are on the crystal's structure and ground state.", "Without a U, the gap in r²SCAN of a compound with moments on an open d shell can be several times too narrow."]}, "run_times": {"this_property": ["r²SCAN single point with band energies (18 atoms, 140 k-points, bands at 125 k-points, spin-polarised): 37 s on 16 vCPUs (AMD EPYC).", "r²SCAN single point, 8 runs (spin-polarised): from 17 s to 32 s (both of those: 36 atoms, 48 k-points) on 16 vCPUs (AMD EPYC), summing to 3.4 min.", "Together these used 63 vCPU-minutes."]}}